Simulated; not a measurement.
{"formula": "LaSc5Mg4", "space_group": "P4/mmm", "property": "Bader charges", "method": {"name": "r²SCAN, with Bader's analysis of the density", "program": "our DFT code", "known_error": "In our tests on over 100 crystals, our DFT code's and VASP's mean charges of an element differed by 0.01 e in the median, and by about 0.3 e at most, in perchlorates, where our DFT code's match a calculation with all the electrons."}, "notes": ["Sites are numbered by element in the order of the structure's list, and are given only where an element's atoms differ by 0.05 e or more.", "A Bader charge is not an oxidation state: in a salt it's usually smaller, and in an alloy it also counts how the atoms share the space.", "Our own script averages the atoms' charges, and gives any maximum of the density on a bond between two like atoms of a non-metal or metalloid to those atoms.", "Electrons between the atoms, as in an electride, count as an atom's unless the density has a maximum there.", "The remaining notes are on the crystal's structure and ground state.", "r²SCAN can give a metal moments that are too large, or that the real one lacks, and can choose the wrong order."], "values": {"mean_charges_e": {"La": 0.02, "Sc": 0.73, "Mg": -0.89}, "charges_of_unlike_sites_e": {"Sc1": 0.89, "Sc2": 0.48, "Sc3": 0.89}, "mean_basin_volumes_Å3": {"La": 34.2, "Sc": 20.2, "Mg": 28.3}, "electrons_outside_the_atoms_per_formula_unit": 0.09}, "structure": {"cell": {"a": 3.59, "c": 19.328}, "sites": [["La", "1a", 0, 0, 0], ["Sc", "1d", 0.5, 0.5, 0.5], ["Sc", "2h", 0.5, 0.5, 0.1248], ["Sc", "2h", 0.5, 0.5, 0.3138], ["Mg", "2g", 0, 0, 0.2198], ["Mg", "2g", 0, 0, 0.4067]], "relaxed_in": "r²SCAN", "starting_structure": "a calculated one from the Alexandria database"}, "ground_state": {"method": "r²SCAN", "program": "our DFT code", "energy_above_hull_meV_per_atom": 54, "magnetic_order": "antiferromagnetic"}, "notes_on_the_results": {"notes": ["The density has maxima away from the nuclei, whose 0.09 electrons per formula unit belong to no atom."]}, "run_times": {"this_property": ["Our DFT code, r²SCAN single point with Bader charges (20 atoms, 196 k-points, spin-polarised): 12 min on 16 vCPUs (AMD EPYC)."]}}